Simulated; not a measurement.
{"formula": "LuVO4", "space_group": "I4_1/amd", "property": "relaxed structure and ground state", "method": {"name": "BLYP", "program": "dft", "in_general": "The crystal is relaxed with density functional theory in a plane-wave PAW code, using BLYP, a GGA functional, with spin. DFT starts from a learned potential's guess (PET-MAD or PET-OMat) where that lies near the starting structure, and from the starting structure too where the guess goes far. A few collinear magnetic orders are tried wherever a moment survives, and the relaxation keeps the starting symmetry unless such an order lowers it. All this is at 0 K, for perfectly ordered crystals, without zero-point energy, spin–orbit coupling, a Hubbard U or long-range dispersion forces."}, "values": {"volume_Å3_per_atom": 13.46, "density_g_per_cm3": 5.96, "formation_energy_eV_per_atom": -3.145, "band_gap_eV": 2.83, "least_direct_gap_eV": 2.83, "magnetic_order": "none"}, "structure": {"origin_choice": 2, "cell": {"a": 7.148, "c": 6.323}, "sites": [["Lu", "4a", 0, 0.75, 0.125], ["V", "4b", 0, 0.25, 0.375], ["O", "16h", 0, 0.0638, 0.2005]], "relaxed_in": "BLYP", "starting_structure": "a measured one from the Crystallography Open Database", "before_relaxation": {"space_group": "I4_1/amd", "origin_choice": 2, "cell": {"a": 7.023, "c": 6.23}, "sites": [["Lu", "4a", 0, 0.75, 0.125], ["V", "4b", 0, 0.25, 0.375], ["O", "16h", 0, 0.0638, 0.2039]]}}, "measured": ["Measured at 298 K: a = 7.023 Å and c = 6.230 Å (Patwe et al., American Mineralogist, 2009; COD 9013518). The relaxed volume is 5.1% larger. In the measured cell, the relaxed fractional coordinates put every atom within 0.03 Å of its measured place."], "notes_on_the_results": {"notes": ["Relaxed LuVO₄: space group I4_1/amd, 12 atoms in the primitive cell, 13.46 Å³ per atom, 5.96 g/cm³", "Neighbours: Lu has 8 O (4 at 2.29 and 4 at 2.45 Å) [distorted LuO₈ triangular dodecahedron]. V has 4 O at 1.73 Å [VO₄ tetrahedron, angles 101 to 114°]. O has 1 V at 1.73 Å and 2 Lu at 2.29 and 2.45 Å. The shortest Lu–V distance is 3.16 Å, Lu–Lu 3.91 Å and V–V 3.91 Å.", "Formation energy: −3.145 eV per atom, from hcp Lu (space group P6_3/mmc), bcc V (space group Im-3m) and O₂ molecules.", "Magnetism: no moments survive from a start with parallel spins.", "Band gap (BLYP): 2.83 eV, direct, at Γ."]}, "run_times": {"this_calculation": ["BLYP single point, 2 runs (12 atoms): 23 s (4×4×4 k-mesh, spin-polarised) and 33 s (256 k-points) on 4 vCPUs (Intel Xeon).", "BLYP relaxation (12 atoms, 4×4×4 k-mesh, 6 steps): 26 s on 4 vCPUs (Intel Xeon).", "BLYP single point with band energies, 2 runs (12 atoms, 4×4×4 k-mesh): 7 s (bands at 3 k-points) and 9 s (bands at 60 k-points) on 4 vCPUs (AMD EPYC).", "Together these used 6.5 vCPU-minutes."]}}